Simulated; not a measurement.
{"material": "amorphous SiO₂/largely crystalline HfO₂ with an oxide layer of 75% Lu and 25% Ho", "family": "dipole layers between amorphous silica and largely crystalline hafnia", "design": {"dopant": "Ho", "codopant": "Lu", "share": 75}, "added_cations_1e14_per_cm2": {"Ho": 1.81, "Lu": 5.44}, "method": "Learned potentials made this structure. NEP89 quenched the two films, and PET-MAD relaxed them, and then, with every mass set to 25 u, melted the middle of the stack at 5000 K, held it at 3200 K for 4.5 ps, cooled it to 1400 K in 9 ps and then to 100 K, and relaxed it. r²SCAN in our DFT code at 500 eV (PAW, Γ point, dipole correction) then relaxed it for up to 12 steps, towards 0.12 eV/Å. Atoms tagged 0 stayed where the potentials put them, and those tagged 2 moved as one body. The undoped stacks' and crystalline oxides' values were calculated beforehand in our DFT code, with the same PAW files. A threshold shift is the vacuum step of a blank, which is the same stack with a layer of HfO₂, less this stack's. The learned potential is poor for open 4f shells, so it melted Y in place of Ho, and only the DFT relaxation tells the two apart. There Ho is trivalent, with its 4f electrons held in the core, so their levels are left out of the gap.", "check_against_measurements": "This method missed its check: for six elements, differences between mean shifts were 0.32 V off, where 0.25 was allowed and predicting no change gives 0.44. That supports a large change's direction, and not its size. The other quantities are unchecked. No measured shift was compared for Ho. No measured shift was compared for Lu.", "limits": "There is no silicon channel, gate metal or fixed charge, and the layer was put at the interface by hand. The potentials have no explicit long-range electrostatics. PET-MAD's energies favour large dipoles more than r²SCAN's do, so it probably exaggerates differences between layers. The slab's free faces can set its gap. The melt's height is fixed by an assumed volume for each oxide, which the added thickness mostly repeats.", "note": "This is one small glass. Its step scatters from glass to glass by 0.6 to 1.2 V, depending on the layer, so only the mean of many is a prediction. A state's shares are as our DFT code divides it among the atoms, and another division would give other shares.", "caution": "Some of these results are doubtful; see the notes after them.", "zero_of_the_shifts": "The blank only adds HfO₂ to HfO₂, which should shift nothing, yet its vacuum step lies 0.26 ± 0.05 V from that of the stack with no layer, for an unknown cause. So the zero of these shifts is unsure by about that much, and those from the blank were mostly more negative than the measured ones. This layer's mean shift is negative from the blank and positive from the stack with no layer, so the calculation doesn't show which way it moves a threshold.", "threshold_shift_of_all_cells_V": {"mean": -0.136, "standard_error": 0.077, "cells": 128, "mean_from_the_stack_with_no_layer": 0.129}, "r2SCAN": {"vacuum_step_hafnia_less_silica_eV": -1.597, "slab_gap_eV": 4.16, "highest_filled_state_shares": {"O": 0.93, "Si": 0.02, "Hf": 0.01, "Lu": 0.05, "Ho": 0.0}, "lowest_empty_state_shares": {"O": 0.54, "Si": 0.01, "Hf": 0.32, "Lu": 0.1, "Ho": 0.03}, "threshold_shift_V": 0.302, "largest_force_left_eV_per_angstrom": 0.517, "dopants": {"Ho": {"effective_coordination_number": 5.73, "oxygen_bond_angstrom": 2.299, "share_of_its_oxygens_on_Si": 0.08, "share_of_its_oxygens_on_Hf": 0.83}, "Lu": {"effective_coordination_number": 5.19, "oxygen_bond_angstrom": 2.202, "share_of_its_oxygens_on_Si": 0.24, "share_of_its_oxygens_on_Hf": 0.72}}, "Si_O_Si_bridges": 44, "oxygens_on_one_Si": 8, "O_O_bonds": 0}, "structure_from_the_learned_potentials": {"cell_angstrom": [10.5, 10.5, 29.0], "elements": "O O Si O O O O Si O O O Si O O O Si O Si Si O O O O O O O Si O Si Si O O O Si O O Si O Si O Si O O O O Si O O Si O Si O O O O Si O O Si O O Si Si O O Si Si O Si Si O O O O Hf O O O O O O O O O Hf Hf O Hf Hf O O Hf O Hf O O O Hf O Hf Hf O O O O O O Hf Hf O O O Hf Hf O O Hf O Hf O O Hf O O O Hf O O O O Hf Hf O Hf O O O Hf O O O O Hf Hf O O O O Lu O O O Ho Lu Ho Lu Lu O O O O Lu O Lu", "tags": "10001001100001100100101100100110101011111001100111110011100001001111001122121112221222121112211211212121222122111212121122221221111222112111212111111111111111111111", "positions_angstrom": [[6.339, 9.166, 9.883], [10.329, 9.98, 5.479], [3.38, 1.358, 6.182], [6.757, 5.049, 8.376], [0.539, 9.303, 10.085], [6.169, 8.656, 5.679], [4.841, 9.188, 7.861], [3.61, 8.849, 11.828], [6.938, 3.94, 15.767], [3.032, 5.545, 5.254], [8.821, 7.913, 5.555], [7.364, 7.682, 6.222], [7.902, 3.769, 6.407], [8.279, 7.822, 10.507], [3.135, 2.32, 10.364], [0.332, 0.782, 6.298], [10.494, 8.426, 7.587], [4.151, 2.116, 9.176], [10.331, 9.633, 8.677], [9.469, 2.91, 8.403], [0.785, 4.666, 9.172], [4.723, 3.605, 9.003], [5.542, 5.532, 10.775], [5.2, 0.92, 9.502], [10.488, 4.592, 6.699], [1.016, 7.548, 5.288], [10.259, 3.51, 9.721], [3.54, 8.05, 5.916], [9.413, 3.357, 6.843], [5.67, 6.364, 12.183], [8.69, 1.105, 14.151], [0.295, 0.471, 7.901], [9.173, 4.095, 10.778], [10.304, 8.426, 5.957], [4.604, 7.59, 12.059], [1.853, 0.997, 5.862], [0.501, 9.008, 11.694], [7.263, 6.645, 12.471], [2.003, 2.498, 11.485], [8.523, 1.618, 11.536], [9.561, 1.227, 12.746], [9.912, 2.078, 5.975], [6.963, 6.157, 5.919], [6.761, 3.272, 10.466], [0.66, 2.447, 10.548], [3.625, 4.202, 6.02], [1.872, 6.428, 7.42], [2.023, 8.592, 12.097], [7.702, 8.621, 9.236], [3.762, 9.361, 10.297], [5.96, 4.418, 9.658], [10.074, 7.744, 12.168], [3.558, 1.579, 7.789], [3.666, 2.724, 5.331], [2.255, 3.787, 12.458], [4.989, 9.822, 9.345], [4.087, 9.903, 12.953], [4.324, 0.111, 5.715], [2.386, 6.914, 5.936], [5.187, 4.408, 6.388], [7.48, 7.823, 7.822], [8.402, 7.812, 12.153], [4.714, 9.126, 6.26], [2.556, 3.998, 7.244], [8.124, 8.83, 13.372], [8.01, 3.168, 11.473], [3.485, 0.839, 13.413], [10.391, 2.581, 13.107], [6.7, 4.818, 6.765], [1.29, 4.928, 7.655], [7.57, 3.656, 12.973], [8.734, 9.826, 8.922], [6.444, 5.606, 23.682], [1.194, 8.36, 21.921], [4.745, 0.414, 19.62], [1.186, 5.632, 21.73], [0.536, 3.282, 15.617], [2.947, 9.594, 20.067], [1.88, 1.396, 17.548], [4.698, 8.362, 21.909], [4.697, 0.387, 21.724], [6.444, 0.356, 23.677], [9.751, 7.028, 19.583], [2.942, 5.607, 23.676], [9.947, 9.48, 22.219], [8.192, 1.643, 23.314], [2.96, 4.433, 20.021], [8.193, 6.892, 23.311], [1.371, 0.515, 19.618], [6.43, 6.949, 19.537], [10.322, 1.716, 19.329], [4.694, 1.645, 23.308], [4.693, 3.11, 21.919], [9.887, 8.542, 18.365], [10.265, 0.562, 16.361], [9.944, 8.045, 23.746], [6.026, 1.759, 18.758], [0.015, 2.391, 17.406], [6.442, 8.047, 23.733], [4.656, 5.739, 19.529], [4.694, 6.897, 23.303], [8.161, 9.574, 17.962], [6.442, 2.797, 23.743], [4.627, 1.938, 13.445], [1.19, 3.108, 21.918], [9.941, 5.603, 23.682], [8.2, 8.357, 21.921], [1.622, 10.241, 16.088], [9.939, 4.227, 22.211], [9.941, 2.795, 23.739], [6.577, 4.354, 19.973], [7.916, 5.255, 17.796], [8.147, 5.784, 19.717], [2.94, 4.228, 22.211], [1.007, 6.91, 17.721], [2.947, 8.046, 23.732], [2.907, 8.262, 18.345], [9.947, 0.354, 23.69], [1.997, 4.027, 14.419], [2.79, 6.851, 19.752], [2.941, 2.796, 23.738], [2.947, 9.479, 22.208], [8.2, 0.381, 21.733], [4.695, 5.632, 21.726], [9.861, 4.558, 20.112], [1.192, 1.643, 23.31], [2.948, 0.355, 23.675], [6.41, 9.827, 20.066], [8.471, 2.435, 17.632], [2.698, 8.366, 16.222], [6.755, 3.526, 17.876], [6.444, 4.228, 22.213], [8.19, 3.104, 21.919], [1.191, 6.894, 23.31], [10.003, 9.744, 20.038], [9.172, 7.718, 16.526], [8.191, 5.631, 21.729], [1.071, 5.56, 19.502], [4.376, 6.925, 17.817], [4.492, 9.644, 18.059], [1.189, 0.385, 21.729], [6.185, 7.467, 16.012], [6.45, 9.48, 22.208], [0.514, 6.987, 15.7], [3.726, 4.072, 15.345], [10.376, 10.351, 12.418], [2.766, 0.733, 14.873], [3.102, 1.66, 19.763], [6.244, 8.422, 18.0], [5.17, 5.629, 13.56], [1.995, 5.987, 14.744], [1.208, 9.511, 18.111], [4.145, 6.629, 15.556], [7.795, 6.124, 15.863], [8.203, 0.744, 19.444], [5.572, 3.608, 14.109], [9.069, 3.367, 14.567], [9.668, 5.574, 14.979], [1.165, 4.066, 18.123], [2.244, 1.182, 12.407], [0.427, 8.893, 15.015], [8.929, 9.703, 15.112], [4.845, 4.334, 18.018], [3.071, 3.148, 18.267]]}, "structure_after_r2SCAN": {"cell_angstrom": [10.5, 10.5, 29.0], "elements": "O O Si O O O O Si O O O Si O O O Si O Si Si O O O O O O O Si O Si Si O O O Si O O Si O Si O Si O O O O Si O O Si O Si O O O O Si O O Si O O Si Si O O Si Si O Si Si O O O O Hf O O O O O O O O O Hf Hf O Hf Hf O O Hf O Hf O O O Hf O Hf Hf O O O O O O Hf Hf O O O Hf Hf O O Hf O Hf O O Hf O O O Hf O O O O Hf Hf O Hf O O O Hf O O O O Hf Hf O O O O Lu O O O Ho Lu Ho Lu Lu O O O O Lu O Lu", "tags": "10001001100001100100101100100110101011111001100111110011100001001111001122121112221222121112211211212121222122111212121122221221111222112111212111111111111111111111", "positions_angstrom": [[6.382, 9.192, 9.893], [10.329, 9.98, 5.479], [3.38, 1.358, 6.182], [6.757, 5.049, 8.376], [0.624, 9.159, 10.003], [6.169, 8.656, 5.679], [4.841, 9.188, 7.861], [3.62, 8.534, 11.829], [7.014, 3.492, 15.478], [3.032, 5.545, 5.254], [8.821, 7.913, 5.555], [7.364, 7.682, 6.222], [7.902, 3.769, 6.407], [8.176, 7.598, 10.441], [3.037, 2.482, 10.243], [0.332, 0.782, 6.298], [10.494, 8.426, 7.587], [4.12, 2.117, 9.175], [10.331, 9.633, 8.677], [9.469, 2.91, 8.403], [0.791, 4.638, 9.178], [4.723, 3.605, 9.003], [5.596, 5.378, 10.773], [5.03, 0.842, 9.618], [10.488, 4.592, 6.699], [1.016, 7.548, 5.288], [10.278, 3.46, 9.702], [3.54, 8.05, 5.916], [9.413, 3.357, 6.843], [5.751, 6.087, 12.207], [8.558, 0.752, 13.931], [0.295, 0.471, 7.901], [9.2, 3.944, 10.815], [10.304, 8.426, 5.957], [4.626, 7.3, 12.272], [1.853, 0.997, 5.862], [0.533, 8.714, 11.568], [7.344, 6.346, 12.498], [1.92, 2.255, 11.354], [8.522, 1.355, 11.338], [9.493, 0.863, 12.569], [9.912, 2.078, 5.975], [6.963, 6.157, 5.919], [6.835, 3.108, 10.278], [0.599, 2.272, 10.416], [3.625, 4.202, 6.02], [1.872, 6.428, 7.42], [2.031, 8.225, 12.006], [7.703, 8.571, 9.246], [3.856, 9.046, 10.324], [6.015, 4.316, 9.613], [10.107, 7.417, 11.973], [3.558, 1.579, 7.789], [3.666, 2.724, 5.331], [2.21, 3.403, 12.469], [4.98, 9.743, 9.378], [3.992, 9.582, 12.999], [4.324, 0.111, 5.715], [2.386, 6.914, 5.936], [5.187, 4.408, 6.388], [7.48, 7.823, 7.822], [8.445, 7.532, 12.056], [4.714, 9.126, 6.26], [2.556, 3.998, 7.244], [8.185, 8.565, 13.238], [8.028, 2.916, 11.339], [3.441, 0.615, 13.095], [10.404, 2.137, 12.967], [6.7, 4.818, 6.765], [1.29, 4.928, 7.655], [7.526, 3.336, 12.825], [8.762, 9.772, 9.029], [6.669, 5.204, 23.205], [1.419, 7.958, 21.444], [4.957, 0.076, 19.175], [1.411, 5.231, 21.253], [0.436, 3.1, 15.41], [3.148, 9.241, 19.603], [1.983, 1.107, 17.144], [4.923, 7.96, 21.432], [4.922, -0.015, 21.248], [6.669, -0.046, 23.2], [9.986, 6.655, 19.168], [3.167, 5.206, 23.199], [10.172, 9.078, 21.742], [8.417, 1.241, 22.837], [3.181, 4.102, 19.554], [8.418, 6.49, 22.834], [1.607, 0.2, 19.175], [6.628, 6.554, 19.05], [10.506, 1.349, 19.036], [4.919, 1.243, 22.831], [4.918, 2.709, 21.442], [10.118, 8.153, 17.93], [10.331, 0.363, 16.005], [10.169, 7.643, 23.269], [6.222, 1.384, 18.342], [0.136, 2.128, 17.164], [6.667, 7.646, 23.256], [4.796, 5.452, 19.062], [4.919, 6.495, 22.826], [8.391, 9.281, 17.419], [6.667, 2.395, 23.266], [4.664, 1.609, 13.021], [1.415, 2.706, 21.441], [10.166, 5.201, 23.205], [8.425, 7.955, 21.444], [1.648, 10.049, 15.682], [10.164, 3.825, 21.734], [10.166, 2.393, 23.262], [6.88, 3.938, 19.546], [8.132, 4.87, 17.324], [8.378, 5.403, 19.233], [3.165, 3.826, 21.734], [1.204, 6.668, 17.263], [3.172, 7.645, 23.256], [3.088, 7.999, 17.864], [10.172, -0.047, 23.214], [2.043, 3.619, 14.402], [2.998, 6.549, 19.269], [3.166, 2.394, 23.262], [3.172, 9.078, 21.731], [8.424, -0.021, 21.256], [4.92, 5.23, 21.249], [10.089, 4.17, 19.617], [1.417, 1.242, 22.834], [3.173, -0.046, 23.198], [6.646, 9.439, 19.581], [8.623, 2.053, 17.328], [2.956, 8.38, 15.765], [6.93, 3.167, 17.55], [6.669, 3.826, 21.736], [8.415, 2.702, 21.442], [1.416, 6.492, 22.833], [10.153, 9.349, 19.582], [9.221, 7.2, 16.263], [8.416, 5.229, 21.253], [1.294, 5.237, 19.061], [4.526, 6.644, 17.27], [4.722, 9.327, 17.621], [1.414, -0.017, 21.253], [6.399, 7.377, 15.555], [6.675, 9.078, 21.731], [0.511, 6.58, 15.27], [3.716, 3.24, 15.344], [10.359, 10.01, 12.311], [2.569, 0.793, 14.459], [3.334, 1.317, 19.25], [6.478, 8.125, 17.606], [5.276, 5.271, 13.548], [2.209, 5.612, 14.687], [1.373, 9.228, 17.681], [4.315, 6.861, 15.046], [7.805, 5.793, 15.37], [8.417, 0.357, 19.01], [5.529, 3.188, 13.977], [9.03, 2.928, 14.409], [9.679, 5.279, 14.495], [1.409, 3.777, 17.689], [2.304, 0.779, 11.932], [0.419, 8.562, 14.843], [8.878, 9.425, 15.047], [5.078, 4.054, 17.639], [3.309, 2.836, 17.688]]}, "notes_on_the_results": {"known_limit": "Where our DFT code holds a lanthanide's 4f shell in the core, it uses pslibrary's PAW files with an added f projector. That projector was set by agreement with VASP, so a repeat in VASP isn't wholly independent. "}, "run_times": ["melt and quench of 2 cells with the learned potential PET-MAD, 64 runs (164 atoms): 2,231 to 6,120 s each on 4 vCPUs (AMD EPYC, Intel Xeon).", "r²SCAN relaxation in our DFT code, 128 runs (164 atoms): 119 to 1,340 s each on 16 vCPUs (AMD EPYC, Intel Xeon).", "HSE06 single point in our DFT code, 4 runs (164 atoms): 562 to 1,025 s each on 16 vCPUs (AMD EPYC, Intel Xeon)."]}